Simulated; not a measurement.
{"formula": "CaAg2GeSe4", "space_group": "I222", "property": "phonon spectrum", "method": {"name": "harmonic phonons by finite displacements in r²SCAN+rVV10", "program": "Our DFT code for the forces and phonopy 4.13 for the interpolation, with our own scripts for the force constants and sums", "known_error": "In our tests of r²SCAN, 11 of 136 crystals with a measured structure had an imaginary mode, and in 7 crystals whose lowest mode was at 20i to 73i cm⁻¹, VASP's lay within 9 cm⁻¹ of it."}, "notes": ["The force constants are from frozen waves at 5 distinct wavevectors, on a superlattice that is at least 12 Å across.", "The band gap in r²SCAN+rVV10 is too small for Born charges, so the LO–TO splitting is left out near Γ, and the top of each band of modes may be too low. So may the highest frequency, and any gap between the bands may be too wide or not be real.", "The zone's boundary is listed only where a wave doubles the cell.", "The dispersion's lines are in the reciprocal axes of the conventional cell, and run from Γ up to the wave that doubles the primitive cell. A point with * is interpolated, which is least sure for the lowest branches, and can make a real mode imaginary. Without the LO–TO splitting, its longitudinal modes may be too low at ζ = 0, and any interpolated point is less sure.", "A negative frequency is an imaginary one.", "Wavevectors q are in the reciprocal axes of the conventional cell.", "The remaining notes are on the crystal's structure and ground state.", "r²SCAN+rVV10 puts Cu's and Ag's filled d levels too high, so such a compound's gap is typically 0.6 to 1.1 eV too narrow, and can close."], "caution": "Some of these results are doubtful; see the notes after them.", "structure": {"cell": {"a": 7.121, "b": 7.367, "c": 7.431}, "sites": [["Ag", "4g", 0, 0.2997, 0], ["Ca", "2b", 0.5, 0, 0], ["Ge", "2c", 0, 0, 0.5], ["Se", "8k", 0.191, 0.1847, 0.3157]], "relaxed_in": "r²SCAN+rVV10", "starting_structure": "a calculated one, made by putting other elements into a structure from the Materials Project or the Crystallography Open Database and relaxing it with the learned potential PET-OMat"}, "values": {"has_imaginary_modes": true, "most_imaginary_frequency_cm-1": -41, "most_imaginary_at": "q = (0, 0, 1)", "highest_frequency_cm-1": 291, "optical_frequencies_at_gamma_cm-1": [33, 37, 43, 56, 68, 70, 86, 106, 111, 121, 128, 129, 139, 147, 178, 187, 193, 203, 275, 278, 278], "frequencies_at_zone_boundary_cm-1": {"q = (0, 0, 1)": [-41, -32, 28, 30, 36, 65, 68, 72, 79, 93, 102, 109, 125, 131, 132, 140, 166, 179, 189, 191, 210, 284, 289, 291], "q = (1/2, 0, 1/2)": [-33, 23, 32, 38, 43, 49, 61, 76, 81, 90, 94, 112, 117, 127, 132, 151, 158, 177, 183, 190, 210, 277, 283, 284], "q = (0, 1/2, 1/2)": [13, 19, 31, 42, 47, 57, 59, 71, 77, 90, 90, 112, 121, 132, 134, 141, 156, 183, 191, 194, 210, 280, 280, 285], "q = (1/2, 1/2, 0)": [18, 20, 34, 45, 46, 54, 65, 73, 75, 80, 96, 102, 121, 124, 134, 149, 163, 184, 186, 191, 210, 278, 283, 284]}, "dispersion_cm-1": {"(ζ, 0, 0)": {"ζ = 0": [0, 0, 0, 33, 37, 43, 56, 68, 70, 86, 106, 111, 121, 128, 129, 139, 147, 178, 187, 193, 203, 275, 278, 278], "ζ = 1/4*": [-15, 24, 29, 36, 46, 50, 63, 69, 71, 78, 96, 115, 117, 122, 129, 148, 149, 178, 189, 190, 206, 276, 278, 281], "ζ = 1/2*": [-27, 17, 32, 39, 49, 51, 63, 63, 75, 81, 102, 118, 123, 123, 126, 153, 154, 176, 183, 191, 211, 279, 281, 285], "ζ = 3/4*": [-36, -25, 31, 35, 37, 51, 59, 71, 74, 94, 111, 115, 123, 127, 134, 142, 166, 178, 185, 185, 213, 283, 286, 289], "ζ = 1": [-41, -32, 28, 30, 36, 65, 68, 72, 79, 93, 102, 109, 125, 131, 132, 140, 166, 179, 189, 191, 210, 284, 289, 291]}, "(0, ζ, 0)": {"ζ = 0": [0, 0, 0, 33, 37, 43, 56, 68, 70, 86, 106, 111, 121, 128, 129, 139, 147, 178, 187, 193, 203, 275, 278, 278], "ζ = 1/4*": [6, 24, 26, 29, 34, 52, 57, 71, 76, 86, 97, 107, 119, 126, 133, 141, 153, 183, 188, 193, 206, 277, 278, 280], "ζ = 1/2*": [-17, 17, 26, 28, 37, 57, 68, 76, 84, 86, 95, 107, 114, 125, 139, 140, 160, 187, 189, 192, 208, 280, 282, 284], "ζ = 3/4*": [-38, -18, 28, 30, 38, 61, 65, 75, 81, 96, 99, 108, 117, 130, 136, 141, 164, 182, 189, 191, 210, 283, 287, 288], "ζ = 11/12*": [-41, -30, 28, 30, 36, 64, 67, 72, 79, 94, 101, 109, 124, 131, 133, 140, 166, 179, 189, 191, 210, 284, 289, 291], "ζ = 1": [-41, -32, 28, 30, 36, 65, 68, 72, 79, 93, 102, 109, 125, 131, 132, 140, 166, 179, 189, 191, 210, 284, 289, 291]}, "(0, 0, ζ)": {"ζ = 0": [0, 0, 0, 33, 37, 43, 56, 68, 70, 86, 106, 111, 121, 128, 129, 139, 147, 178, 187, 193, 203, 275, 278, 278], "ζ = 1/4*": [-21, 15, 23, 29, 37, 54, 57, 68, 75, 82, 104, 112, 123, 128, 130, 144, 146, 178, 187, 189, 208, 276, 279, 280], "ζ = 1/2*": [-29, -15, 28, 33, 48, 55, 63, 66, 72, 87, 103, 117, 126, 128, 133, 135, 157, 179, 186, 189, 212, 278, 282, 285], "ζ = 3/4*": [-35, -30, 30, 36, 43, 52, 66, 71, 77, 97, 105, 109, 122, 131, 133, 138, 164, 179, 187, 191, 212, 282, 286, 290], "ζ = 1": [-41, -32, 28, 30, 36, 65, 68, 72, 79, 93, 102, 109, 125, 131, 132, 140, 166, 179, 189, 191, 210, 284, 289, 291]}}, "density_of_states": {"bin_width_cm-1": 20, "percent_of_modes": [2, 11, 9, 11, 7, 8, 11, 6, 3, 11, 4, 0, 0, 4, 8], "percent_imaginary": 3.6}, "mean_frequency_cm-1": null, "zero_point_energy_meV_per_atom": null, "vibrational_entropy_J_per_K_mol_atoms": null, "isochoric_heat_capacity_J_per_K_mol_atoms": null}, "ground_state": {"method": "r²SCAN+rVV10", "program": "our DFT code", "energy_above_hull_meV_per_atom": 45, "magnetic_order": "none"}, "notes_on_the_results": {"notes": ["With so small a gap the electrons are smeared by 0.15 eV, as a metal's are, which can put some of them across it.", "There are imaginary modes at 2 of the 5 wavevectors that were calculated. The lowest calculated mode is 41i cm⁻¹ at the zone-boundary point q = (0, 0, 1). It has 53% of its kinetic energy on Se and 40% on Ca. Ca moves furthest. So the crystal would distort at 0 K, unless zero-point motion prevents it. Heat can make such a structure stable, which harmonic phonons can't show.", "The sums over the modes don't count as values, since they need every mode to be real. With every imaginary mode, which is 3.6% of all, taken as a real one of the same size, the sums over the zone give a mean frequency of 125 cm⁻¹, a zero-point energy of 23.3 meV per atom, and at 298 K an entropy of 44.5 and a heat capacity of 23.9 J/(K·mol of atoms). The lowest gap in the spectrum runs from 168 to 176 cm⁻¹."]}, "run_times": {"this_property": ["Our DFT code, r²SCAN+rVV10 single point, 58 runs: from 19 s (8 atoms, 8×8×8 k-mesh) to 2.1 min (16 atoms, 256 k-points) on 16 vCPUs, summing to 66 min.", "phonopy, phonon spectrum and thermal properties from given force constants (8 atoms): 2 s on 4 vCPUs (AMD EPYC).", "phonopy, phonon density of states from given force constants (8 atoms): 2 s on 4 vCPUs (AMD EPYC).", "phonopy, phonon dispersion from given force constants (8 atoms): 2 s on 4 vCPUs (AMD EPYC).", "Together these used 18 vCPU-hours."]}}